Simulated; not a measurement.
{"formula": "Cd4TeSeS2", "space_group": "I-42m", "property": "quasiparticle band gap", "method": {"name": "G₀W₀ from r²SCAN, without phonons or spin–orbit coupling, but for the values that name the coupling", "program": "dft", "known_error": "In our tests on 16 semiconductors with heavy atoms, none an oxide, G₀W₀ from r²SCAN missed the measured band gap by 0.2 eV on average without spin–orbit coupling, and by 0.13 with it."}, "notes": ["For the gap with spin–orbit coupling, each band edge is moved as the coupling moves it in r²SCAN.", "The DFT code gives the quasiparticle levels, and our own scripts extrapolate them in plane waves and k-points and interpolate them onto a denser mesh of k-points."], "values": {"band_gap_eV": 1.82, "gap_type": "direct", "valence_top_at": "Γ", "conduction_bottom_at": "Γ", "least_direct_gap_eV": 1.82, "numerical_error_eV": 0.07, "quasiparticle_weight_at_valence_top": 0.77, "quasiparticle_weight_at_conduction_bottom": 0.8, "gap_between_the_same_states_in_r²SCAN_eV": 1.14, "gap_between_the_same_states_with_bare_exchange_eV": 6.8, "band_gap_with_spin_orbit_eV": 1.68, "least_direct_gap_with_spin_orbit_eV": 1.68}, "structure": {"cell": {"a": 6.09, "c": 12.104}, "sites": [["Cd", "8i", 0.2392, 0.2392, 0.3644], ["Te", "2a", 0, 0, 0], ["Se", "2b", 0, 0, 0.5], ["S", "4d", 0, 0.5, 0.25]], "relaxed_in": "r²SCAN+rVV10", "starting_structure": "a calculated one from the Alexandria database"}, "ground_state": {"method": "r²SCAN+rVV10", "program": "dft", "energy_above_hull_meV_per_atom": 24, "band_gap_eV": 1.09, "band_gap_with_spin_orbit_eV": 0.95, "magnetic_order": "none"}, "notes_on_the_results": {"notes": ["G₀W₀ starts from r²SCAN without rVV10, whose gap on this structure is 1.14 eV.", "On 64 k-points, with the screening and the empty bands cut off at 100 eV, G₀W₀'s gap is an unconverged 1.64 eV. Extrapolating the mesh, from 32 and 64 points, changes that by +0.05 eV. Extrapolating the basis, by runs with harder PAW files and cutoffs of up to 260 eV on a coarser mesh, and by a remainder that is fitted to higher cutoffs in small cells, changes it by +0.13 eV. The numerical error is about ±0.07 eV, mostly from the basis."]}, "run_times": {"this_property": ["G₀W₀@r²SCAN quasiparticle energies with their ground state, 4 runs (8 atoms): from 12 s (4 k-points, 572 bands, 100 eV screening cutoff) to 50 s (32 k-points, 572 bands, 100 eV screening cutoff) on 4 vCPUs, summing to 2.1 min.", "G₀W₀@r²SCAN quasiparticle energies with their ground state, 2 runs (8 atoms): 34 s (4×4×4 k-mesh, 572 bands, 100 eV screening cutoff) and 51 s (4 k-points, 2,199 bands, 260 eV screening cutoff) on 16 vCPUs (AMD EPYC).", "r²SCAN+rVV10 single point with band energies (8 atoms, 75 k-points, bands at 10 k-points): 13 s on 4 vCPUs (Intel Xeon 6975P-C).", "r²SCAN single point, 2 runs (8 atoms): 6 s (75 k-points) and 24 s (200 k-points) on 4 vCPUs.", "r²SCAN single point with band energies, 2 runs (8 atoms, 75 k-points): 11 s (bands at 49 k-points) and 15 s (bands at 3 k-points) on 4 vCPUs (Intel Xeon).", "r²SCAN+SOC single point with band energies (8 atoms, 75 k-points, with a search for the band edges over many further k-points): 41 s on 4 vCPUs (Intel Xeon Platinum 8488C).", "Together these used 38 vCPU-minutes."]}}